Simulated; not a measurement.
{"formula": "Tl8Se3Br2", "space_group": "C2/m", "property": "Bader charges", "method": {"name": "r²SCAN+rVV10, with Bader's analysis of the density", "program": "our DFT code", "known_error": "In our tests on over 100 crystals, our DFT code's and VASP's mean charges of an element differed by 0.01 e in the median, and by about 0.3 e at most, in perchlorates, where our DFT code's match a calculation with all the electrons."}, "notes": ["A Bader charge is not an oxidation state: in a salt it's usually smaller, and in an alloy it also counts how the atoms share the space.", "Our own script averages the atoms' charges, and gives any maximum of the density on a bond between two like atoms of a non-metal or metalloid to those atoms.", "The values leave out spin–orbit coupling.", "The remaining notes are on the crystal's structure and ground state.", "Without spin–orbit coupling, a narrow gap in r²SCAN+rVV10 of a compound of Sb, Te, Hg or Tl can be too wide as well as too narrow.", "With spin–orbit coupling a gap in r²SCAN+rVV10 is usually too narrow, so it needn't be nearer the real one than the gap without."], "values": {"mean_charges_e": {"Tl": 0.49, "Se": -0.88, "Br": -0.62}, "mean_basin_volumes_Å3": {"Tl": 33.8, "Se": 31.8, "Br": 34.7}}, "structure": {"cell": {"a": 14.717, "b": 8.228, "c": 7.454, "beta": 105.38}, "sites": [["Tl", "4i", 0.1333, 0, 0.7507], ["Tl", "4i", 0.4101, 0, 0.2332], ["Tl", "8j", 0.1175, 0.2711, 0.2177], ["Se", "2a", 0, 0, 0], ["Se", "4h", 0, 0.2398, 0.5], ["Br", "4i", 0.25, 0, 0.4115]], "relaxed_in": "r²SCAN+rVV10", "starting_structure": "a calculated one from the Alexandria database"}, "ground_state": {"method": "r²SCAN+rVV10", "program": "our DFT code", "energy_above_hull_meV_per_atom": 76, "magnetic_order": "none"}, "run_times": {"this_property": ["Our DFT code, r²SCAN+rVV10 single point with Bader charges (13 atoms, 96 k-points): 20 s on 16 vCPUs (Intel Xeon)."]}}